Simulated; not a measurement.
{"formula": "CaLa3Zn2", "space_group": "Pmc2_1", "property": "plasma frequency and Fermi velocity", "method": {"name": "r²SCAN", "program": "The DFT code and BoltzTraP2 26.3.1", "known_error": "In our tests on 28 metals, its plasma frequencies missed the measured ones by 13% in the median and were mostly too high, most of all in the magnets Fe and FeSn, at 1.7 and 2.6 times the measured."}, "notes": ["BoltzTraP2 interpolated the bands from 693 irreducible k-points. The sums over the Fermi surface are at 300 K, without spin–orbit coupling. The plasma frequency is Drude's, unscreened. All electrons are taken to have one mean free path λ, which isn't calculated. Correlations that make electrons heavier are left out."], "structure": {"cell": {"a": 5.276, "b": 9.557, "c": 7.086}, "sites": [["Ca", "2a", 0, 0.057, 0], ["La", "2a", 0, 0.3324, 0.342], ["La", "2b", 0.5, 0.1645, 0.6866], ["La", "2b", 0.5, 0.4352, 0.0153], ["Zn", "2a", 0, 0.345, 0.7753], ["Zn", "2b", 0.5, 0.1515, 0.2464]], "relaxed_in": "r²SCAN", "starting_structure": "a calculated one from the Alexandria database"}, "values": {"plasma_frequency_eV": 2.14, "rms_fermi_velocity_1e5_m_per_s": 2.69, "resistivity_times_mean_free_path_1e-16_ohm_m2": 30.6, "lowest_plasma_frequency_eV": 1.88, "highest_plasma_frequency_eV": 2.53, "resistivity_times_mean_free_path_along_best_axis_1e-16_ohm_m2": 22.8, "resistivity_times_mean_free_path_along_worst_axis_1e-16_ohm_m2": 39.3}, "ground_state": {"method": "r²SCAN", "program": "dft", "energy_above_hull_meV_per_atom": 13, "magnetic_order": "none"}, "notes_on_the_results": {"notes": ["The plasma frequency is 2.53 eV along c, 1.94 along a and 1.88 along b, with a root mean square of 2.14. On their own k-mesh, these sums have 0.72 states per eV and atom at the Fermi level.", "The resistivity times λ is 22.8 × 10⁻¹⁶ Ω m² along c, 34.7 along a and 39.3 along b, with a harmonic mean of 30.6."]}, "run_times": {"this_property": ["r²SCAN single point with band energies, 7 runs (12 atoms, 120 k-points): from 15 s (bands at 48 k-points) to 64 s (bands at 693 k-points) on 16 vCPUs (AMD EPYC), summing to 4.5 min.", "BoltzTraP2, band interpolation and Boltzmann transport, 4 runs (12 atoms, 10 bands): from 3 s (48 irreducible k-points) to 7 s (693 irreducible k-points) on 4 vCPUs (AMD EPYC), summing to 17 s.", "Together these used 73 vCPU-minutes."]}}